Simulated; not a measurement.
{"formula": "FeRhIrZn", "space_group": "F-43m", "property": "Bader charges", "method": {"name": "r²SCAN, with Bader's analysis of the density", "program": "our DFT code", "known_error": "In our tests on over 100 crystals, our DFT code's and VASP's mean charges of an element differed by 0.01 e in the median, and by about 0.3 e at most, in perchlorates, where our DFT code's match a calculation with all the electrons."}, "notes": ["A Bader charge is not an oxidation state: in a salt it's usually smaller, and in an alloy it also counts how the atoms share the space.", "Our own script averages the atoms' charges, and gives any maximum of the density on a bond between two like atoms of a non-metal or metalloid to those atoms.", "Electrons between the atoms, as in an electride, count as an atom's unless the density has a maximum there.", "The values leave out spin–orbit coupling.", "The remaining notes are on the crystal's structure and ground state.", "r²SCAN can give a metal moments that are too large, or that the real one lacks, and can choose the wrong order."], "values": {"mean_charges_e": {"Fe": 0.81, "Rh": -0.43, "Ir": -0.88, "Zn": 0.5}, "mean_basin_volumes_Å3": {"Fe": 9.6, "Rh": 15.6, "Ir": 18.3, "Zn": 9.9}}, "structure": {"cell": {"a": 5.978}, "sites": [["Fe", "4a", 0, 0, 0], ["Rh", "4c", 0.25, 0.25, 0.25], ["Ir", "4d", 0.75, 0.75, 0.75], ["Zn", "4b", 0.5, 0.5, 0.5]], "relaxed_in": "r²SCAN", "starting_structure": "a calculated one from the Alexandria database"}, "ground_state": {"method": "r²SCAN", "program": "our DFT code", "energy_above_hull_meV_per_atom": 0, "magnetic_order": "ferromagnetic"}, "run_times": {"this_property": ["Our DFT code, r²SCAN single point with Bader charges (4 atoms, 16×16×16 k-mesh, spin-polarised): 59 s on 4 vCPUs (AMD EPYC)."]}}